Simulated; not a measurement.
{"formula": "Cs2AgBiCl6", "space_group": "Fm-3m", "property": "the elastic constants, and the bulk, shear and Young's moduli", "method": {"name": "small strains, starting from the crystal as relaxed in revTPSS", "program": "VASP 6.6.1", "run_in": "revTPSS", "as_run": ["VASP strained the relaxed crystal, in revTPSS."], "in_general": "The cell is strained slightly along each independent direction, its atoms are relaxed, and the elastic constants are read from the stresses, in the ground state's own method and magnetic order. The moduli are Hill's means for a dense polycrystal at 0 K. They say how a perfect crystal gives at first, and nothing of when it yields or breaks. Our DFT code, VASP or ABINIT gives the forces and stresses, and our own scripts fit the constants to them. Outside our DFT code they also relax the atoms, and they correct VASP's stress for its cutoff."}, "notes": ["VASP strained the relaxed crystal, in revTPSS."], "values": {"bulk_modulus_in_GPa": 25, "shear_modulus_in_GPa": 9, "Young's_modulus_in_GPa": 24}, "structure": {"cell": {"a": 10.851}, "sites": [["Cs", "8c", 0.25, 0.25, 0.25], ["Ag", "4a", 0, 0, 0], ["Bi", "4b", 0.5, 0.5, 0.5], ["Cl", "24e", 0.2494, 0, 0]], "relaxed_in": "revTPSS", "starting_structure": "a measured one from the Crystallography Open Database"}, "notes_on_the_results": {"notes": ["Elastic constants in GPa (atoms relaxed under strains of about 1%): C₁₁ = 40.6, C₁₂ = 17.3, C₄₄ = 7.5.", "A polycrystal, by Hill's mean: bulk modulus 25.1 GPa, shear modulus 9.0 GPa, Young's modulus 24.1 GPa, Poisson's ratio 0.34."]}, "run_times": {"this_calculation": ["The learned potential PET-OMat, finite-difference Hessian to precondition DFT's relaxation, 3 runs (10 atoms): 8 to 11 s each on 4 vCPUs (AMD EPYC), summing to 30 s.", "VASP, revTPSS relaxation in a fixed cell for the elastic constants, 2 runs (10 atoms, 4×4×4 k-mesh): 2.4 min (3 steps) and 4.6 min (2 steps) on 16 vCPUs (AMD EPYC).", "VASP, revTPSS relaxation in a fixed cell for the elastic constants (10 atoms, 4×4×4 k-mesh, 2 steps): 3.9 min on 4 vCPUs (AMD EPYC).", "Together these used 2.2 vCPU-hours."]}}